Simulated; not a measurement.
{"formula": "Na2Ca3B5O8(SO4)2(OH)2Cl", "space_group": "C2/c", "property": "point defect", "of": {"defect": "Li on Ca's site", "site": ["Ca", "4e", 0, 0.3928, 0.25]}, "method": {"name": "HSE06 supercell at one k-point, with the atoms held where r²SCAN left them after a search in PBEsol, and corrected for its size", "program": "VASP 6.6.1, with our DFT code for the band gap and the permittivities, and pydefect 0.10.1 for the correction", "known_error": "Only two deep acceptors' levels were checked, which were 0.06 and 0.13 eV deeper than measured; it binds localised holes less deeply than our study in r²SCAN, by up to 2 eV in the widest gaps."}, "notes": ["Charges from +1 to −1 were calculated, in a supercell of 198 atoms whose images lie 10.1 Å apart. There, at one mean-value k-point, away from Γ, VASP relaxed eleven defect structures with PBEsol, and then, with r²SCAN, the best at each charge that the defect held. A relaxation stops, often at its first step in the second functional, once it is predicted to gain under 4 meV more in the first or 8 meV in the second, and that gain is counted. One that runs out of steps may have up to 50 meV left. The size correction (after Kumagai and Oba) uses a static permittivity of 6.8 to 7.9 by axis. Of two sites it is on the one that is lowest at a charge of −1, by 0.12 eV in PBEsol. Its other charges were started only there, and on another site its levels may differ.", "Only the nearest neighbours are listed, so longer bonds may be left out.", "The remaining notes are on the crystal's structure and ground state.", "The gap in r²SCAN is typically 20 to 30% too narrow, by our tests."], "caution": "Some of these results are doubtful; see the notes after them.", "structure": {"cell": {"a": 10.088, "b": 7.825, "c": 18.704, "beta": 92.82}, "sites": [["Na", "8f", 0.157, 0.2775, 0.0764], ["Ca", "4e", 0, 0.3928, 0.25], ["Ca", "8f", 0.0879, 0.2595, 0.5975], ["H", "8f", 0.1523, 0.0551, 0.423], ["B", "4e", 0, 0.8067, 0.25], ["B", "8f", 0.1658, 0.0137, 0.8175], ["B", "8f", 0.2397, 0.2694, 0.7496], ["S", "8f", 0.1376, 0.477, 0.4223], ["Cl", "4a", 0, 0, 0], ["O", "8f", 0.0128, 0.4548, 0.3759], ["O", "8f", 0.0397, 0.1017, 0.8151], ["O", "8f", 0.1105, 0.3114, 0.7297], ["O", "8f", 0.1352, 0.345, 0.9499], ["O", "8f", 0.1383, 0.3542, 0.4809], ["O", "8f", 0.154, 0.1425, 0.2725], ["O", "8f", 0.22, 0.0338, 0.3891], ["O", "8f", 0.2291, 0.3709, 0.2096], ["O", "8f", 0.2471, 0.0446, 0.6223]], "relaxed_in": "r²SCAN", "starting_structure": "a calculated one from the Materials Project"}, "values": {"host_band_gap_eV": 7.51, "stable_charges": [0, -1], "further_charges_may_be_stable": true, "transition_levels": [{"charges": "0/-1", "above_valence_band_eV": 0.83, "below_conduction_band_eV": 6.68}]}, "ground_state": {"method": "r²SCAN", "program": "our DFT code", "energy_above_hull_meV_per_atom": 0, "magnetic_order": "none"}, "notes_on_the_results": {"notes": ["VASP then ran HSE06 on two of the defect's structures and on the perfect cell, with the atoms held. Those are the states that were stable in r²SCAN or might become so, and the hybrid hasn't tested any other charge. The valence-band top is the perfect cell's highest level, moved by r²SCAN's step from its k-point to the true top, and the gap of 7.5 eV is HSE06's by our DFT code.", "As the Fermi level rises through the gap, the defect's charge goes from 0 to −1. (0/−1) lies 0.83 eV above the valence-band top and 6.68 eV below the conduction-band bottom. No positive state was found to be stable in the gap (but no starting structure put a second hole into the first one's distortion).", "Counting from the valence-band top, the study from r²SCAN's energies, in the same gap, has (0/−1) at 1.94 eV. That study's energy at a charge of 0 isn't plain r²SCAN's, whose self-interaction tends to spread a carrier. The trapped hole's energy is taken from its orbital, as calculated in the same structure without that carrier.", "At a charge of −1, it has 4 O at 2.07 to 2.38 Å and 2 B at 2.62 to 2.76 Å, where Ca had 8 O at 2.40 to 2.61 Å and 2 B at 2.92 Å (of which 4 O are now 2.71 to 3.35 Å away), and lies 0.7 Å off the site. At a charge of 0, with one unpaired electron and 79% of the atoms' spin on one O, it has 4 O at 2.03 to 2.43 Å and 2 B at 2.62 to 2.74 Å, where Ca had 8 O at 2.40 to 2.61 Å and 2 B at 2.92 Å (of which 4 O are now 2.71 to 3.36 Å away), and lies 0.8 Å off the site.", "With self-interaction taken out, the study in r²SCAN traps a hole 1.94 eV from the valence-band top, at a charge of 0. Methods can differ by half an eV or more on such a carrier, even on one structure.", "HSE06 often makes so wide a gap too narrow, by a few tenths of an eV or, in the widest, by over 2 eV, so levels may lie further from one edge or both than is given, and one just inside the true gap may be missed."]}, "run_times": {"this_property": ["Our DFT code, r²SCAN single point (66 atoms, 16 k-points): 10 s on 16 vCPUs (AMD EPYC).", "Our DFT code, HSE06 single point with band energies (66 atoms, 9 k-points, bands at 1 k-point): 3.3 min on 16 vCPUs (AMD EPYC).", "Our DFT code, r²SCAN single point with band energies (66 atoms, 30 k-points, bands at 4 k-points): 13 s on 16 vCPUs (AMD EPYC).", "Our DFT code, r²SCAN DFPT Γ-point phonons, permittivity and Born charges with their ground state (66 atoms, 16 k-points, further k-points of its own for the field's response): 4.1 min on 16 vCPUs (AMD EPYC).", "pydefect, finite-size charge corrections, 25 runs: 2 to 8 s each on 4 vCPUs, summing to 1.8 min.", "Its runs, timed or not, include those on the perfect crystal, and the semilocal search for the defect's structures."]}}